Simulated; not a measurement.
{"formula": "MgHgZn2Se4", "space_group": "I-42m", "property": "self-trapping of a carrier as a small polaron", "of": {"carrier": "hole"}, "method": {"name": "r²SCAN+rVV10 supercell at one k-point, searched from several distortions in PBEsol, with the carrier's self-interaction avoided by taking its energy from an orbital of the distorted, neutral cell and its forces from a run with a twentieth of it, and corrected for the cell's size", "program": "VASP 6.6.1, with our DFT code for the permittivities, and pydefect 0.10.1 for the correction", "known_error": "In 34 cases in oxides and halides, of which only three were free holes, it agreed with measurement on whether a carrier traps itself."}, "notes": ["A starting distortion around a single atom was calculated for Se, and for no other element.", "The values leave out spin–orbit coupling.", "The remaining notes are on the crystal's structure and ground state.", "The gap in r²SCAN+rVV10 is typically 20 to 30% too narrow, by our tests.", "With spin–orbit coupling a gap in r²SCAN+rVV10 is usually too narrow, so it needn't be nearer the real one than the gap without."], "structure": {"cell": {"a": 5.789, "c": 11.845}, "sites": [["Mg", "2a", 0, 0, 0], ["Hg", "2b", 0, 0, 0.5], ["Zn", "4d", 0, 0.5, 0.25], ["Se", "8i", 0.2421, 0.2421, 0.1352]], "relaxed_in": "r²SCAN+rVV10", "starting_structure": "a calculated one from the Alexandria database"}, "values": {"trapping_energy_eV": 0.0}, "ground_state": {"method": "r²SCAN+rVV10", "program": "our DFT code", "energy_above_hull_meV_per_atom": 29, "magnetic_order": "none"}, "notes_on_the_results": {"notes": ["The supercell has 48 atoms, and its images lie 10.9 Å apart. In that cell, at one mean-value k-point, away from Γ, VASP relaxed three starting distortions with PBEsol, and then with r²SCAN+rVV10 the lowest that stayed localised and the likeliest that didn't. In r²SCAN+rVV10, at that k-point, the undistorted cell's highest filled orbital is 78% on Se, 12% on Hg and 9% on Zn, counting only what lies within spheres about the atoms.", "No self-trapped hole was found. Held on a single Se (one with 1 Hg, 1 Mg and 2 Zn neighbours), it costs 0.32 eV more than a free hole at the valence-band top, and is on the verge of spreading out. So the trapping energy is given as 0. A large polaron, wider than the cell, isn't ruled out."]}, "run_times": {"this_property": ["Our DFT code, r²SCAN single point, 2 runs (8 atoms): 5 s (75 k-points) and 17 s (200 k-points) on 4 vCPUs (AMD EPYC).", "Our DFT code, r²SCAN single point with band energies, 2 runs (8 atoms, 75 k-points): 11 s (bands at 3 k-points) and 13 s (bands at 49 k-points) on 4 vCPUs (AMD EPYC).", "Our DFT code, r²SCAN DFPT Γ-point phonons, permittivity and Born charges with their ground state (8 atoms, 147 k-points, further k-points of its own for the field's response): 54 s on 16 vCPUs (AMD EPYC).", "pydefect, finite-size charge corrections, 4 runs: 4 to 5 s each on 4 vCPUs (AMD EPYC), summing to 17 s."]}}